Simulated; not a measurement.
{"formula": "NaCl5", "space_group": "Cm", "property": "Bader charges", "method": {"name": "r²SCAN+rVV10, with Bader's analysis of the density", "program": "our DFT code", "known_error": "In our tests on over 100 crystals, our DFT code's and VASP's mean charges of an element differed by 0.01 e in the median, and by about 0.3 e at most, in perchlorates, where our DFT code's match a calculation with all the electrons."}, "notes": ["Sites are numbered by element in the order of the structure's list, and are given only where an element's atoms differ by 0.05 e or more.", "A Bader charge is not an oxidation state: in a salt it's usually smaller, and in an alloy it also counts how the atoms share the space.", "Our own script averages the atoms' charges, and gives any maximum of the density on a bond between two like atoms of a non-metal or metalloid to those atoms.", "The remaining notes are on the crystal's structure and ground state.", "The gap of a halide in r²SCAN+rVV10 is typically 25 to 35% too narrow, by our tests."], "caution": "The crystal's structure or ground state is in some doubt; see the notes after the results.", "structure": {"cell": {"a": 9.076, "b": 3.9, "c": 9.032, "beta": 96.15}, "sites": [["Na", "2a", 0, 0, 0], ["Cl", "2a", 0.2967, 0, 1.0114], ["Cl", "2a", 0.408, 0, 0.6129], ["Cl", "2a", 0.5225, 0, 0.2366], ["Cl", "2a", 0.5875, 0, 0.7648], ["Cl", "2a", 0.7111, 0, 0.3857]], "relaxed_in": "r²SCAN+rVV10", "starting_structure": "a calculated one from the Alexandria database"}, "values": {"mean_charges_e": {"Na": 0.89, "Cl": -0.18}, "charges_of_unlike_sites_e": {"Cl1": -0.69, "Cl2": 0.01, "Cl3": -0.06, "Cl4": -0.06, "Cl5": -0.08}, "mean_basin_volumes_Å3": {"Na": 9.3, "Cl": 29.4}}, "ground_state": {"method": "r²SCAN+rVV10", "program": "our DFT code", "energy_above_hull_meV_per_atom": 76, "magnetic_order": "none"}, "notes_on_the_results": {"notes": ["The remaining notes are on the crystal's structure and ground state.", "The crystal's relaxation moved far from the starting structure."]}, "run_times": {"this_property": ["Our DFT code, r²SCAN+rVV10 single point with Bader charges (6 atoms, 240 k-points): 26 s on 4 vCPUs (Intel Xeon)."]}}